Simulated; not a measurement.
{"formula": "WOCl4", "space_group": "I4", "property": "relaxed structure and ground state", "method": {"name": "PBEsol", "program": "dft", "in_general": "The crystal is relaxed with density functional theory in a plane-wave PAW code, using PBEsol, a GGA functional, with spin. DFT starts from a learned potential's guess (PET-MAD or PET-OMat) where that lies near the starting structure, and from the starting structure too where the guess goes far. A few collinear magnetic orders are tried wherever a moment survives, and the relaxation keeps the starting symmetry unless such an order lowers it. All this is at 0 K, for perfectly ordered crystals, without zero-point energy, spin–orbit coupling, a Hubbard U or long-range dispersion forces."}, "structure": {"cell": {"a": 8.822, "c": 3.883}, "sites": [["W", "2a", 0, 0, 0], ["O", "2a", 0, 0, 0.4498], ["Cl", "8c", 0.0665, 0.7512, 0.9302]], "relaxed_in": "PBEsol", "starting_structure": "a measured one from the Crystallography Open Database", "before_relaxation": {"space_group": "I4", "cell": {"a": 8.48, "c": 3.995}, "sites": [["W", "2a", 0, 0, 0], ["O", "2a", 0, 0, 0.455], ["Cl", "8c", 0.0669, 0.7416, 0.9211]]}}, "values": {"volume_Å3_per_atom": 25.19, "density_g_per_cm3": 3.75, "formation_energy_eV_per_atom": -1.261, "band_gap_eV": 1.89, "least_direct_gap_eV": 2.09, "magnetic_order": "none"}, "measured": ["Measured at an unlisted temperature: a = 8.480 Å and c = 3.995 Å (Hess and Hartung, Zeitschrift für anorganische und allgemeine Chemie 344, 157, 1966; COD 1537407). The relaxed volume is 5.2% larger. In the measured cell, the relaxed fractional coordinates put every atom within 0.09 Å of its measured place."], "notes_on_the_results": {"notes": ["Relaxed WOCl₄: space group I4, 6 atoms in the primitive cell, 25.19 Å³ per atom, 3.75 g/cm³", "Neighbours: W has 2 O at 1.75 and 2.14 Å and 4 Cl at 2.29 Å [WO₂Cl₄ octahedron, uneven bonds, angles 83 to 97°]. O has 2 W at 1.75 and 2.14 Å (180° apart). Cl has 1 W at 2.29 Å. The shortest W–W distance is 3.88 Å.", "The strongest bonds, judged by their lengths, form chains, and the shortest contact between those is Cl–Cl at 3.78 Å.", "Formation energy: −1.261 eV per atom, from bcc W (space group Im-3m), O₂ molecules and Cl₂ molecules.", "Magnetism: no moments survive from a start with parallel spins.", "Band gap (PBEsol): 1.89 eV, indirect, from a point near k = (0.07, 0.8, 0.24) to Γ. The least direct gap is 2.09 eV, at a point near k = (0.06, 0.15, 0.01). Here k is in the reciprocal axes of the conventional cell."]}, "run_times": {"this_calculation": ["PBEsol single point (6 atoms, 81 k-points, spin-polarised): 4 s on 4 vCPUs (AMD EPYC).", "PBEsol relaxation, 2 runs (6 atoms): 10 s (320 k-points, 2 steps) and 11 s (81 k-points, 10 steps) on 4 vCPUs (AMD EPYC).", "PBEsol single point with band energies, 3 runs (6 atoms, 81 k-points): from 2 s (bands at 15 k-points) to 4 s (bands at 33 k-points) on 4 vCPUs (AMD EPYC), summing to 10 s.", "Together these used 2.3 vCPU-minutes."]}}